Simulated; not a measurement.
{"material": "amorphous BaSiO₃ on GaN", "family": "amorphous insulators on GaN and silicon carbide", "design": {"channel": "GaN", "host": "Ba", "guest": "Si", "share": 0.5, "nitrogen": 0}, "what": "one periodic stack of amorphous BaSiO₃ and GaN(0001), with two interfaces", "formula": "Ba22Ga120H18N120O75Si22", "method": "Quenched from the melt with the learned potential PET-MAD, and partly relaxed in r²SCAN with the channel's inner planes held. The barriers use this stack's line-up, HSE06 edges for the channel, and dielectric-dependent PBE0 edges for the vibrating glass. The channel is two mirrored halves, whose backs are capped with hydrogen and face each other across a gap.", "check_against_measurements": {"summary": "Barriers for holes were compared with 18 photoemission values from three groups, mostly of simple oxides on GaN. A change of insulator within one group's values was 0.63 eV off, against 1.03 eV for predicting no change, but among the metal oxides alone it was hardly better than predicting no change. Barriers for electrons failed the same check (1.6 eV off, no better than no change), and oxynitrides, the interface's own dipole and the other properties are unchecked.", "properties": {"barrier for holes": {"bar": "missed, with an error in a change of 0.63 eV, where 0.5 was allowed and predicting no change gives 1.03", "least_change_taken_as_resolved": "0.65 eV"}}, "failed": {"barrier for electrons": "an error in a change of 1.63 eV, against a bar of 0.50 and 1.60 for predicting no change"}}, "known_limit": "Against 12 measured cases on GaN and SiC, ten of this method's conduction edges were within about 0.8 eV, as often high as low. MgO's was about 3 eV too low, and that of an oxide of Al and Ti 1.5 eV too high. So a change in the barrier for electrons between insulators was no better than predicting none.", "caveats": ["By our own rule, a cell is partly crystallised if its cations' strongest Bragg peak is over half a perfect crystal's. Glassy ones have 0.15 to 0.4 of it, and some lie between.", "The hybrid's gaps of these glasses can miss those of real films by about 2 eV either way. Silica's is 9.9 eV against a measured 8.9 (Afanas'ev and Stesmans, 2000), and MgO's barriers on GaN are 2.3 eV for holes and 0.1 for electrons, against a measured 1.2 and 2.8 (Supardan and colleagues, 2019)."], "against_photoemission": "This very pair wasn't compared. In the check's SiO₂ on GaN, the barrier for holes is within 0.1 eV of the median of 2 series of measurements (whose values span 1.2 eV). This design may miss by another amount.", "quench_ps": 13.8, "partly_crystallised": false, "strongest_bragg_peak_of_the_cations": 0.192, "barriers_ev": {"electrons": 2.216, "holes": 1.534}, "r2scan_gap_at_one_k_point_ev": 1.932, "largest_force_left_ev_angstrom": 0.136, "structure_from_learned_potential": {"lattice_angstrom": [[9.567, 5.524, 0.0], [-9.567, 5.524, 0.0], [0.0, 0.0, 50.134]], "sites_fractional": [["Ga", 0.9984, 0.5, 0.5579], ["Ga", 0.1643, 0.8309, 0.5632], ["Ga", 0.9974, 0.9981, 0.5614], ["Ga", 0.164, 0.3296, 0.5614], ["Ga", 0.3359, 0.6686, 0.5568], ["Ga", 0.3306, 0.1708, 0.5599], ["Ga", 0.5006, 0.5023, 0.5531], ["Ga", 0.668, 0.8364, 0.5607], ["Ga", 0.5004, 0.9985, 0.5573], ["Ga", 0.6689, 0.3341, 0.5596], ["Ga", 0.8299, 0.6627, 0.5632], ["Ga", 0.8323, 0.1673, 0.5588], ["N", 0.1667, 0.6674, 0.547], ["N", 0.3309, 0.002, 0.5483], ["N", 0.1642, 0.1659, 0.547], ["N", 0.33, 0.4958, 0.5466], ["N", 0.5029, 0.8335, 0.5448], ["N", 0.5022, 0.3346, 0.547], ["N", 0.6677, 0.6698, 0.5473], ["N", 0.8318, 0.0005, 0.5471], ["N", 0.6655, 0.1678, 0.5461], ["N", 0.8312, 0.5009, 0.5465], ["N", 0.9971, 0.8293, 0.5485], ["N", 0.0027, 0.3333, 0.5467], ["Ga", 0.1661, 0.6677, 0.508], ["Ga", 0.3317, 0.9994, 0.5086], ["Ga", 0.1655, 0.1661, 0.5083], ["Ga", 0.3309, 0.4987, 0.5071], ["Ga", 0.5014, 0.8337, 0.507], ["Ga", 0.5004, 0.3316, 0.5073], ["Ga", 0.6696, 0.6696, 0.5077], ["Ga", 0.8335, 0.0, 0.5083], ["Ga", 0.6669, 0.1669, 0.5075], ["Ga", 0.8328, 0.5009, 0.508], ["Ga", 0.9998, 0.8326, 0.5093], ["Ga", 0.0007, 0.3332, 0.5079], ["N", 0.0, 0.5, 0.4951], ["N", 0.1667, 0.8333, 0.4951], ["N", 0.0, 0.0, 0.4951], ["N", 0.1667, 0.3333, 0.4951], ["N", 0.3333, 0.6667, 0.4951], ["N", 0.3333, 0.1667, 0.4951], ["N", 0.5, 0.5, 0.4951], ["N", 0.6667, 0.8333, 0.4951], ["N", 0.5, 0.0, 0.4951], ["N", 0.6667, 0.3333, 0.4951], ["N", 0.8333, 0.6667, 0.4951], ["N", 0.8333, 0.1667, 0.4951], ["Ga", 0.0, 0.5, 0.456], ["Ga", 0.1667, 0.8333, 0.456], ["Ga", 0.0, 0.0, 0.456], ["Ga", 0.1667, 0.3333, 0.456], ["Ga", 0.3333, 0.6667, 0.456], ["Ga", 0.3333, 0.1667, 0.456], ["Ga", 0.5, 0.5, 0.456], ["Ga", 0.6667, 0.8333, 0.456], ["Ga", 0.5, 0.0, 0.456], ["Ga", 0.6667, 0.3333, 0.456], ["Ga", 0.8333, 0.6667, 0.456], ["Ga", 0.8333, 0.1667, 0.456], ["N", 0.1667, 0.6667, 0.4433], ["N", 0.3333, 1.0, 0.4433], ["N", 0.1667, 0.1667, 0.4433], ["N", 0.3333, 0.5, 0.4433], ["N", 0.5, 0.8333, 0.4433], ["N", 0.5, 0.3333, 0.4433], ["N", 0.6667, 0.6667, 0.4433], ["N", 0.8333, 1.0, 0.4433], ["N", 0.6667, 0.1667, 0.4433], ["N", 0.8333, 0.5, 0.4433], ["N", 0.0, 0.8333, 0.4433], ["N", 1.0, 0.3333, 0.4433], ["Ga", 0.1667, 0.6667, 0.4042], ["Ga", 0.3333, 1.0, 0.4042], ["Ga", 0.1667, 0.1667, 0.4042], ["Ga", 0.3333, 0.5, 0.4042], ["Ga", 0.5, 0.8333, 0.4042], ["Ga", 0.5, 0.3333, 0.4042], ["Ga", 0.6667, 0.6667, 0.4042], ["Ga", 0.8333, 1.0, 0.4042], ["Ga", 0.6667, 0.1667, 0.4042], ["Ga", 0.8333, 0.5, 0.4042], ["Ga", 0.0, 0.8333, 0.4042], ["Ga", 1.0, 0.3333, 0.4042], ["N", 0.0, 0.5, 0.3915], ["N", 0.1667, 0.8333, 0.3915], ["N", 0.0, 0.0, 0.3915], ["N", 0.1667, 0.3333, 0.3915], ["N", 0.3333, 0.6667, 0.3915], ["N", 0.3333, 0.1667, 0.3915], ["N", 0.5, 0.5, 0.3915], ["N", 0.6667, 0.8333, 0.3915], ["N", 0.5, 0.0, 0.3915], ["N", 0.6667, 0.3333, 0.3915], ["N", 0.8333, 0.6667, 0.3915], ["N", 0.8333, 0.1667, 0.3915], ["Ga", 0.0, 0.5, 0.3524], ["Ga", 0.1667, 0.8333, 0.3524], ["Ga", 0.0, 0.0, 0.3524], ["Ga", 0.1667, 0.3333, 0.3524], ["Ga", 0.3333, 0.6667, 0.3524], ["Ga", 0.3333, 0.1667, 0.3524], ["Ga", 0.5, 0.5, 0.3524], ["Ga", 0.6667, 0.8333, 0.3524], ["Ga", 0.5, 0.0, 0.3524], ["Ga", 0.6667, 0.3333, 0.3524], ["Ga", 0.8333, 0.6667, 0.3524], ["Ga", 0.8333, 0.1667, 0.3524], ["N", 0.1667, 0.6667, 0.3397], ["N", 0.3333, 1.0, 0.3397], ["N", 0.1667, 0.1667, 0.3397], ["N", 0.3333, 0.5, 0.3397], ["N", 0.5, 0.8333, 0.3397], ["N", 0.5, 0.3333, 0.3397], ["N", 0.6667, 0.6667, 0.3397], ["N", 0.8333, 1.0, 0.3397], ["N", 0.6667, 0.1667, 0.3397], ["N", 0.8333, 0.5, 0.3397], ["N", 0.0, 0.8333, 0.3397], ["N", 1.0, 0.3333, 0.3397], ["H", 0.3333, 1.0, 0.3193], ["H", 0.1667, 0.1667, 0.3193], ["H", 0.3333, 0.5, 0.3193], ["H", 0.5, 0.8333, 0.3193], ["H", 0.6667, 0.6667, 0.3193], ["H", 0.6667, 0.1667, 0.3193], ["H", 0.8333, 0.5, 0.3193], ["H", 0.0, 0.8333, 0.3193], ["H", 1.0, 0.3333, 0.3193], ["Ga", 0.0019, 0.5084, 0.9996], ["Ga", 0.1718, 0.8371, 0.0025], ["Ga", 0.9953, 0.9905, 0.9977], ["Ga", 0.1692, 0.3325, 0.9979], ["Ga", 0.335, 0.6697, 0.0002], ["Ga", 0.3348, 0.1638, 0.9997], ["Ga", 0.4967, 0.4996, 0.9997], ["Ga", 0.6672, 0.8331, 0.0075], ["Ga", 0.5028, 0.0014, 0.0003], ["Ga", 0.663, 0.3276, 0.9993], ["Ga", 0.8321, 0.6642, 0.0022], ["Ga", 0.8358, 0.1707, 0.9963], ["N", 0.1691, 0.6679, 0.0136], ["N", 0.3375, 0.0016, 0.0142], ["N", 0.1626, 0.161, 0.0105], ["N", 0.331, 0.5003, 0.0125], ["N", 0.5015, 0.8351, 0.0137], ["N", 0.4991, 0.3348, 0.0125], ["N", 0.6631, 0.6638, 0.0138], ["N", 0.8358, 0.0015, 0.0119], ["N", 0.6717, 0.1671, 0.0129], ["N", 0.8297, 0.4953, 0.0125], ["N", 0.9995, 0.8316, 0.0135], ["N", 0.0045, 0.3389, 0.0106], ["Ga", 0.1667, 0.6662, 0.0521], ["Ga", 0.3343, 0.0008, 0.0523], ["Ga", 0.1663, 0.1659, 0.0507], ["Ga", 0.3326, 0.4996, 0.0514], ["Ga", 0.4983, 0.8339, 0.0528], ["Ga", 0.5001, 0.3333, 0.0514], ["Ga", 0.6657, 0.6643, 0.0529], ["Ga", 0.8363, 0.0031, 0.0518], ["Ga", 0.6681, 0.1671, 0.0513], ["Ga", 0.8327, 0.4981, 0.0517], ["Ga", 0.0003, 0.834, 0.0521], ["Ga", 0.001, 0.3343, 0.0504], ["N", 0.0, 0.5, 0.0646], ["N", 0.1667, 0.8333, 0.0646], ["N", 0.0, 0.0, 0.0646], ["N", 0.1667, 0.3333, 0.0646], ["N", 0.3333, 0.6667, 0.0646], ["N", 0.3333, 0.1667, 0.0646], ["N", 0.5, 0.5, 0.0646], ["N", 0.6667, 0.8333, 0.0646], ["N", 0.5, 0.0, 0.0646], ["N", 0.6667, 0.3333, 0.0646], ["N", 0.8333, 0.6667, 0.0646], ["N", 0.8333, 0.1667, 0.0646], ["Ga", 0.0, 0.5, 0.1036], ["Ga", 0.1667, 0.8333, 0.1036], ["Ga", 0.0, 0.0, 0.1036], ["Ga", 0.1667, 0.3333, 0.1036], ["Ga", 0.3333, 0.6667, 0.1036], ["Ga", 0.3333, 0.1667, 0.1036], ["Ga", 0.5, 0.5, 0.1036], ["Ga", 0.6667, 0.8333, 0.1036], ["Ga", 0.5, 0.0, 0.1036], ["Ga", 0.6667, 0.3333, 0.1036], ["Ga", 0.8333, 0.6667, 0.1036], ["Ga", 0.8333, 0.1667, 0.1036], ["N", 0.1667, 0.6667, 0.1164], ["N", 0.3333, 1.0, 0.1164], ["N", 0.1667, 0.1667, 0.1164], ["N", 0.3333, 0.5, 0.1164], ["N", 0.5, 0.8333, 0.1164], ["N", 0.5, 0.3333, 0.1164], ["N", 0.6667, 0.6667, 0.1164], ["N", 0.8333, 1.0, 0.1164], ["N", 0.6667, 0.1667, 0.1164], ["N", 0.8333, 0.5, 0.1164], ["N", 0.0, 0.8333, 0.1164], ["N", 1.0, 0.3333, 0.1164], ["Ga", 0.1667, 0.6667, 0.1554], ["Ga", 0.3333, 1.0, 0.1554], ["Ga", 0.1667, 0.1667, 0.1554], ["Ga", 0.3333, 0.5, 0.1554], ["Ga", 0.5, 0.8333, 0.1554], ["Ga", 0.5, 0.3333, 0.1554], ["Ga", 0.6667, 0.6667, 0.1554], ["Ga", 0.8333, 1.0, 0.1554], ["Ga", 0.6667, 0.1667, 0.1554], ["Ga", 0.8333, 0.5, 0.1554], ["Ga", 0.0, 0.8333, 0.1554], ["Ga", 1.0, 0.3333, 0.1554], ["N", 0.0, 0.5, 0.1682], ["N", 0.1667, 0.8333, 0.1682], ["N", 0.0, 0.0, 0.1682], ["N", 0.1667, 0.3333, 0.1682], ["N", 0.3333, 0.6667, 0.1682], ["N", 0.3333, 0.1667, 0.1682], ["N", 0.5, 0.5, 0.1682], ["N", 0.6667, 0.8333, 0.1682], ["N", 0.5, 0.0, 0.1682], ["N", 0.6667, 0.3333, 0.1682], ["N", 0.8333, 0.6667, 0.1682], ["N", 0.8333, 0.1667, 0.1682], ["Ga", 0.0, 0.5, 0.2072], ["Ga", 0.1667, 0.8333, 0.2072], ["Ga", 0.0, 0.0, 0.2072], ["Ga", 0.1667, 0.3333, 0.2072], ["Ga", 0.3333, 0.6667, 0.2072], ["Ga", 0.3333, 0.1667, 0.2072], ["Ga", 0.5, 0.5, 0.2072], ["Ga", 0.6667, 0.8333, 0.2072], ["Ga", 0.5, 0.0, 0.2072], ["Ga", 0.6667, 0.3333, 0.2072], ["Ga", 0.8333, 0.6667, 0.2072], ["Ga", 0.8333, 0.1667, 0.2072], ["N", 0.1667, 0.6667, 0.22], ["N", 0.3333, 1.0, 0.22], ["N", 0.1667, 0.1667, 0.22], ["N", 0.3333, 0.5, 0.22], ["N", 0.5, 0.8333, 0.22], ["N", 0.5, 0.3333, 0.22], ["N", 0.6667, 0.6667, 0.22], ["N", 0.8333, 1.0, 0.22], ["N", 0.6667, 0.1667, 0.22], ["N", 0.8333, 0.5, 0.22], ["N", 0.0, 0.8333, 0.22], ["N", 1.0, 0.3333, 0.22], ["H", 0.3333, 1.0, 0.2403], ["H", 0.1667, 0.1667, 0.2403], ["H", 0.3333, 0.5, 0.2403], ["H", 0.5, 0.8333, 0.2403], ["H", 0.6667, 0.6667, 0.2403], ["H", 0.6667, 0.1667, 0.2403], ["H", 0.8333, 0.5, 0.2403], ["H", 0.0, 0.8333, 0.2403], ["H", 1.0, 0.3333, 0.2403], ["O", 0.7903, 0.9305, 0.8349], ["Ba", 0.9745, 0.8229, 0.6269], ["O", 0.4534, 0.8204, 0.6357], ["Ba", 0.0142, 0.3754, 0.9293], ["O", 0.0255, 0.2168, 0.7041], ["O", 0.1889, 0.5441, 0.7275], ["O", 0.1064, 0.4361, 0.7759], ["O", 0.6823, 0.2878, 0.727], ["O", 0.0723, 0.7337, 0.6672], ["O", 0.3818, 0.3552, 0.9207], ["O", 0.2879, 0.7644, 0.6957], ["O", 0.1753, 0.844, 0.9664], ["O", 0.8602, 0.228, 0.8887], ["O", 0.023, 0.7866, 0.8054], ["Ba", 0.8156, 0.7705, 0.8678], ["O", 0.9615, 0.9433, 0.9609], ["O", 0.2708, 0.0101, 0.8104], ["Si", 0.2785, 0.2867, 0.6161], ["O", 0.7923, 0.638, 0.5986], ["Ba", 0.0704, 0.1804, 0.7614], ["O", 0.3638, 0.7174, 0.9653], ["O", 0.8631, 0.5789, 0.7725], ["O", 0.5144, 0.4306, 0.7873], ["O", 0.0081, 0.5623, 0.9633], ["O", 0.3899, 0.8916, 0.8355], ["Si", 0.5973, 0.5906, 0.8012], ["Ba", 0.5711, 0.8661, 0.6784], ["O", 0.4639, 0.2462, 0.6975], ["O", 0.431, 0.1424, 0.8535], ["Si", 0.6432, 0.1203, 0.7284], ["O", 0.166, 0.8207, 0.5995], ["O", 0.5419, 0.107, 0.6647], ["Ba", 0.2771, 0.3328, 0.6827], ["Si", 0.2416, 0.5398, 0.7581], ["O", 0.0985, 0.8976, 0.8542], ["O", 0.6338, 0.0704, 0.7579], ["Si", 0.9727, 0.1781, 0.8798], ["O", 0.3551, 0.1482, 0.9638], ["O", 0.3257, 0.2143, 0.7566], ["Ba", 0.2027, 0.6218, 0.8174], ["O", 0.3193, 0.6943, 0.7717], ["O", 0.6875, 0.3283, 0.5969], ["O", 0.3702, 0.6826, 0.5926], ["O", 0.7548, 0.1104, 0.7088], ["Si", 0.4208, 0.0493, 0.8272], ["O", 0.9868, 0.002, 0.5968], ["Si", 0.1099, 0.9334, 0.8231], ["Ba", 0.8097, 0.7159, 0.7367], ["Ba", 0.4046, 0.3794, 0.8618], ["O", 0.1879, 0.1728, 0.6392], ["O", 0.8327, 0.2003, 0.595], ["Ba", 0.913, 0.4001, 0.6887], ["O", 0.3108, 0.5428, 0.9274], ["O", 0.5636, 0.1338, 0.8105], ["O", 0.2772, 0.9876, 0.6831], ["O", 0.4555, 0.8141, 0.9141], ["O", 0.1906, 0.6944, 0.9256], ["O", 0.883, 0.1324, 0.7984], ["Ba", 0.9348, 0.1238, 0.6319], ["O", 0.4816, 0.5121, 0.9634], ["Si", 0.4984, 0.8277, 0.6051], ["O", 0.5127, 0.0213, 0.9642], ["Si", 0.8777, 0.7915, 0.9453], ["Si", 0.8867, 0.6229, 0.8033], ["O", 0.6511, 0.706, 0.778], ["Si", 0.1699, 0.817, 0.6919], ["Si", 0.2706, 0.6076, 0.6989], ["O", 0.549, 0.4359, 0.7352], ["O", 0.4195, 0.6182, 0.6974], ["O", 0.4016, 0.417, 0.6324], ["O", 0.9935, 0.1903, 0.847], ["O", 0.3491, 0.219, 0.596], ["Si", 0.6052, 0.3699, 0.7127], ["Ba", 0.2937, 0.9424, 0.7572], ["O", 0.9211, 0.024, 0.8923], ["Si", 0.3434, 0.7018, 0.9335], ["Ba", 0.1644, 0.1067, 0.9232], ["Ba", 0.7206, 0.3191, 0.8552], ["O", 0.7146, 0.485, 0.6932], ["O", 0.9719, 0.4776, 0.5942], ["Ba", 0.6518, 0.4747, 0.926], ["O", 0.8427, 0.9779, 0.6776], ["O", 0.1036, 0.8167, 0.7203], ["Ba", 0.8087, 0.316, 0.7818], ["O", 0.3347, 0.4582, 0.7552], ["O", 0.485, 0.0338, 0.7153], ["Si", 0.9223, 0.0692, 0.8238], ["O", 0.4848, 0.1378, 0.9197], ["O", 0.8788, 0.9785, 0.7314], ["O", 0.9907, 0.7544, 0.9294], ["O", 0.0497, 0.0373, 0.8139], ["Si", 0.3476, 0.4351, 0.9433], ["O", 0.8595, 0.1765, 0.9611], ["O", 0.6305, 0.2954, 0.963], ["Si", 0.0899, 0.7123, 0.9475], ["Ba", 0.6475, 0.469, 0.6345], ["Si", 0.4939, 0.147, 0.9514], ["Ba", 0.6033, 0.8956, 0.798], ["Si", 0.4429, 0.0928, 0.6884], ["O", 0.502, 0.9687, 0.5932], ["Ba", 0.1773, 0.6027, 0.6281], ["O", 0.1809, 0.3332, 0.5986], ["O", 0.857, 0.3539, 0.6386], ["O", 0.2035, 0.3342, 0.9609], ["Si", 0.4274, 0.3795, 0.7593], ["Si", 0.8856, 0.0651, 0.7052], ["O", 0.7422, 0.6078, 0.8166], ["Ba", 0.3332, 0.9262, 0.8856], ["O", 0.8067, 0.6642, 0.9666], ["O", 0.9242, 0.5213, 0.8209], ["O", 0.1243, 0.281, 0.8934], ["O", 0.4961, 0.5948, 0.8241], ["Ba", 0.3623, 0.0279, 0.6252], ["O", 0.6499, 0.4767, 0.8765], ["O", 0.1679, 0.5035, 0.6761], ["Ba", 0.7117, 0.9938, 0.9245], ["O", 0.6469, 0.8386, 0.5977], ["O", 0.7649, 0.7759, 0.924], ["Si", 0.8357, 0.3398, 0.6067]]}, "structure_after_r2scan": {"lattice_angstrom": [[9.567, 5.524, 0.0], [-9.567, 5.524, 0.0], [0.0, 0.0, 50.134]], "sites_fractional": [["Ga", 0.9996, 0.4995, 0.5578], ["Ga", 0.1624, 0.8296, 0.5631], ["Ga", 0.9971, 0.9969, 0.5619], ["Ga", 0.165, 0.3293, 0.5614], ["Ga", 0.3356, 0.6685, 0.5575], ["Ga", 0.3317, 0.1705, 0.56], ["Ga", 0.5017, 0.5022, 0.554], ["Ga", 0.6665, 0.8366, 0.5609], ["Ga", 0.4995, 0.9989, 0.5577], ["Ga", 0.6707, 0.3333, 0.5597], ["Ga", 0.8279, 0.6601, 0.5631], ["Ga", 0.8335, 0.1661, 0.5588], ["N", 0.167, 0.6671, 0.547], ["N", 0.3301, 0.0014, 0.5482], ["N", 0.1646, 0.1651, 0.5473], ["N", 0.3313, 0.4965, 0.5469], ["N", 0.5019, 0.8338, 0.5451], ["N", 0.5037, 0.3347, 0.5472], ["N", 0.6673, 0.6704, 0.5474], ["N", 0.832, 0.9995, 0.5472], ["N", 0.6663, 0.1665, 0.5462], ["N", 0.8322, 0.4998, 0.5464], ["N", 0.9956, 0.8281, 0.5485], ["N", 0.0034, 0.3326, 0.5466], ["Ga", 0.1663, 0.6678, 0.5081], ["Ga", 0.3316, 0.9993, 0.5088], ["Ga", 0.1654, 0.1659, 0.5085], ["Ga", 0.3312, 0.4989, 0.5074], ["Ga", 0.5013, 0.8338, 0.5072], ["Ga", 0.5007, 0.3319, 0.5075], ["Ga", 0.6694, 0.6696, 0.5079], ["Ga", 0.8335, 0.9998, 0.5084], ["Ga", 0.667, 0.1667, 0.5077], ["Ga", 0.8331, 0.5009, 0.508], ["Ga", 0.9994, 0.8325, 0.5095], ["Ga", 0.0009, 0.3331, 0.508], ["N", 0.0, 0.5, 0.4951], ["N", 0.1667, 0.8333, 0.4951], ["N", 0.0, 0.0, 0.4951], ["N", 0.1667, 0.3333, 0.4951], ["N", 0.3333, 0.6667, 0.4951], ["N", 0.3333, 0.1667, 0.4951], ["N", 0.5, 0.5, 0.4951], ["N", 0.6667, 0.8333, 0.4951], ["N", 0.5, 0.0, 0.4951], ["N", 0.6667, 0.3333, 0.4951], ["N", 0.8333, 0.6667, 0.4951], ["N", 0.8333, 0.1667, 0.4951], ["Ga", 0.0, 0.5, 0.456], ["Ga", 0.1667, 0.8333, 0.456], ["Ga", 0.0, 0.0, 0.456], ["Ga", 0.1667, 0.3333, 0.456], ["Ga", 0.3333, 0.6667, 0.456], ["Ga", 0.3333, 0.1667, 0.456], ["Ga", 0.5, 0.5, 0.456], ["Ga", 0.6667, 0.8333, 0.456], ["Ga", 0.5, 0.0, 0.456], ["Ga", 0.6667, 0.3333, 0.456], ["Ga", 0.8333, 0.6667, 0.456], ["Ga", 0.8333, 0.1667, 0.456], ["N", 0.1667, 0.6667, 0.4433], ["N", 0.3333, 1.0, 0.4433], ["N", 0.1667, 0.1667, 0.4433], ["N", 0.3333, 0.5, 0.4433], ["N", 0.5, 0.8333, 0.4433], ["N", 0.5, 0.3333, 0.4433], ["N", 0.6667, 0.6667, 0.4433], ["N", 0.8333, 1.0, 0.4433], ["N", 0.6667, 0.1667, 0.4433], ["N", 0.8333, 0.5, 0.4433], ["N", 0.0, 0.8333, 0.4433], ["N", 1.0, 0.3333, 0.4433], ["Ga", 0.1667, 0.6667, 0.4042], ["Ga", 0.3333, 1.0, 0.4042], ["Ga", 0.1667, 0.1667, 0.4042], ["Ga", 0.3333, 0.5, 0.4042], ["Ga", 0.5, 0.8333, 0.4042], ["Ga", 0.5, 0.3333, 0.4042], ["Ga", 0.6667, 0.6667, 0.4042], ["Ga", 0.8333, 1.0, 0.4042], ["Ga", 0.6667, 0.1667, 0.4042], ["Ga", 0.8333, 0.5, 0.4042], ["Ga", 0.0, 0.8333, 0.4042], ["Ga", 1.0, 0.3333, 0.4042], ["N", 0.0, 0.5, 0.3915], ["N", 0.1667, 0.8333, 0.3915], ["N", 0.0, 0.0, 0.3915], ["N", 0.1667, 0.3333, 0.3915], ["N", 0.3333, 0.6667, 0.3915], ["N", 0.3333, 0.1667, 0.3915], ["N", 0.5, 0.5, 0.3915], ["N", 0.6667, 0.8333, 0.3915], ["N", 0.5, 0.0, 0.3915], ["N", 0.6667, 0.3333, 0.3915], ["N", 0.8333, 0.6667, 0.3915], ["N", 0.8333, 0.1667, 0.3915], ["Ga", 0.0, 0.5, 0.3524], ["Ga", 0.1667, 0.8333, 0.3524], ["Ga", 0.0, 0.0, 0.3524], ["Ga", 0.1667, 0.3333, 0.3524], ["Ga", 0.3333, 0.6667, 0.3524], ["Ga", 0.3333, 0.1667, 0.3524], ["Ga", 0.5, 0.5, 0.3524], ["Ga", 0.6667, 0.8333, 0.3524], ["Ga", 0.5, 0.0, 0.3524], ["Ga", 0.6667, 0.3333, 0.3524], ["Ga", 0.8333, 0.6667, 0.3524], ["Ga", 0.8333, 0.1667, 0.3524], ["N", 0.1667, 0.6667, 0.3397], ["N", 0.3333, 1.0, 0.3397], ["N", 0.1667, 0.1667, 0.3397], ["N", 0.3333, 0.5, 0.3397], ["N", 0.5, 0.8333, 0.3397], ["N", 0.5, 0.3333, 0.3397], ["N", 0.6667, 0.6667, 0.3397], ["N", 0.8333, 1.0, 0.3397], ["N", 0.6667, 0.1667, 0.3397], ["N", 0.8333, 0.5, 0.3397], ["N", 0.0, 0.8333, 0.3397], ["N", 1.0, 0.3333, 0.3397], ["H", 0.3333, 1.0, 0.3193], ["H", 0.1667, 0.1667, 0.3193], ["H", 0.3333, 0.5, 0.3193], ["H", 0.5, 0.8333, 0.3193], ["H", 0.6667, 0.6667, 0.3193], ["H", 0.6667, 0.1667, 0.3193], ["H", 0.8333, 0.5, 0.3193], ["H", 0.0, 0.8333, 0.3193], ["H", 1.0, 0.3333, 0.3193], ["Ga", 0.0011, 0.509, 0.9994], ["Ga", 0.1711, 0.8374, 0.002], ["Ga", 0.9948, 0.9907, 0.9976], ["Ga", 0.169, 0.333, 0.9979], ["Ga", 0.3337, 0.6695, 0.0004], ["Ga", 0.3349, 0.1645, 0.9995], ["Ga", 0.4964, 0.5006, 0.9996], ["Ga", 0.6668, 0.8336, 0.0072], ["Ga", 0.5023, 0.0018, 0.0001], ["Ga", 0.6629, 0.3283, 0.9993], ["Ga", 0.8315, 0.6648, 0.0022], ["Ga", 0.8355, 0.1709, 0.9961], ["N", 0.1681, 0.6686, 0.0136], ["N", 0.3369, 0.0018, 0.014], ["N", 0.1627, 0.1616, 0.0104], ["N", 0.3307, 0.5006, 0.0126], ["N", 0.5008, 0.8353, 0.0135], ["N", 0.4988, 0.3354, 0.0125], ["N", 0.6627, 0.6644, 0.0139], ["N", 0.8357, 0.002, 0.0119], ["N", 0.6712, 0.1673, 0.0128], ["N", 0.8294, 0.4961, 0.0126], ["N", 0.9994, 0.8321, 0.0135], ["N", 0.0044, 0.3397, 0.0105], ["Ga", 0.1664, 0.6664, 0.052], ["Ga", 0.3342, 0.0007, 0.0521], ["Ga", 0.1663, 0.166, 0.0506], ["Ga", 0.3324, 0.4996, 0.0514], ["Ga", 0.4983, 0.834, 0.0527], ["Ga", 0.5, 0.3334, 0.0513], ["Ga", 0.6656, 0.6645, 0.0529], ["Ga", 0.8362, 0.0032, 0.0517], ["Ga", 0.668, 0.1671, 0.0512], ["Ga", 0.8326, 0.4982, 0.0516], ["Ga", 0.0004, 0.8341, 0.052], ["Ga", 0.0009, 0.3345, 0.0503], ["N", 0.0, 0.5, 0.0646], ["N", 0.1667, 0.8333, 0.0646], ["N", 0.0, 0.0, 0.0646], ["N", 0.1667, 0.3333, 0.0646], ["N", 0.3333, 0.6667, 0.0646], ["N", 0.3333, 0.1667, 0.0646], ["N", 0.5, 0.5, 0.0646], ["N", 0.6667, 0.8333, 0.0646], ["N", 0.5, 0.0, 0.0646], ["N", 0.6667, 0.3333, 0.0646], ["N", 0.8333, 0.6667, 0.0646], ["N", 0.8333, 0.1667, 0.0646], ["Ga", 0.0, 0.5, 0.1036], ["Ga", 0.1667, 0.8333, 0.1036], ["Ga", 0.0, 0.0, 0.1036], ["Ga", 0.1667, 0.3333, 0.1036], ["Ga", 0.3333, 0.6667, 0.1036], ["Ga", 0.3333, 0.1667, 0.1036], ["Ga", 0.5, 0.5, 0.1036], ["Ga", 0.6667, 0.8333, 0.1036], ["Ga", 0.5, 0.0, 0.1036], ["Ga", 0.6667, 0.3333, 0.1036], ["Ga", 0.8333, 0.6667, 0.1036], ["Ga", 0.8333, 0.1667, 0.1036], ["N", 0.1667, 0.6667, 0.1164], ["N", 0.3333, 1.0, 0.1164], ["N", 0.1667, 0.1667, 0.1164], ["N", 0.3333, 0.5, 0.1164], ["N", 0.5, 0.8333, 0.1164], ["N", 0.5, 0.3333, 0.1164], ["N", 0.6667, 0.6667, 0.1164], ["N", 0.8333, 1.0, 0.1164], ["N", 0.6667, 0.1667, 0.1164], ["N", 0.8333, 0.5, 0.1164], ["N", 0.0, 0.8333, 0.1164], ["N", 1.0, 0.3333, 0.1164], ["Ga", 0.1667, 0.6667, 0.1554], ["Ga", 0.3333, 1.0, 0.1554], ["Ga", 0.1667, 0.1667, 0.1554], ["Ga", 0.3333, 0.5, 0.1554], ["Ga", 0.5, 0.8333, 0.1554], ["Ga", 0.5, 0.3333, 0.1554], ["Ga", 0.6667, 0.6667, 0.1554], ["Ga", 0.8333, 1.0, 0.1554], ["Ga", 0.6667, 0.1667, 0.1554], ["Ga", 0.8333, 0.5, 0.1554], ["Ga", 0.0, 0.8333, 0.1554], ["Ga", 1.0, 0.3333, 0.1554], ["N", 0.0, 0.5, 0.1682], ["N", 0.1667, 0.8333, 0.1682], ["N", 0.0, 0.0, 0.1682], ["N", 0.1667, 0.3333, 0.1682], ["N", 0.3333, 0.6667, 0.1682], ["N", 0.3333, 0.1667, 0.1682], ["N", 0.5, 0.5, 0.1682], ["N", 0.6667, 0.8333, 0.1682], ["N", 0.5, 0.0, 0.1682], ["N", 0.6667, 0.3333, 0.1682], ["N", 0.8333, 0.6667, 0.1682], ["N", 0.8333, 0.1667, 0.1682], ["Ga", 0.0, 0.5, 0.2072], ["Ga", 0.1667, 0.8333, 0.2072], ["Ga", 0.0, 0.0, 0.2072], ["Ga", 0.1667, 0.3333, 0.2072], ["Ga", 0.3333, 0.6667, 0.2072], ["Ga", 0.3333, 0.1667, 0.2072], ["Ga", 0.5, 0.5, 0.2072], ["Ga", 0.6667, 0.8333, 0.2072], ["Ga", 0.5, 0.0, 0.2072], ["Ga", 0.6667, 0.3333, 0.2072], ["Ga", 0.8333, 0.6667, 0.2072], ["Ga", 0.8333, 0.1667, 0.2072], ["N", 0.1667, 0.6667, 0.22], ["N", 0.3333, 1.0, 0.22], ["N", 0.1667, 0.1667, 0.22], ["N", 0.3333, 0.5, 0.22], ["N", 0.5, 0.8333, 0.22], ["N", 0.5, 0.3333, 0.22], ["N", 0.6667, 0.6667, 0.22], ["N", 0.8333, 1.0, 0.22], ["N", 0.6667, 0.1667, 0.22], ["N", 0.8333, 0.5, 0.22], ["N", 0.0, 0.8333, 0.22], ["N", 1.0, 0.3333, 0.22], ["H", 0.3333, 1.0, 0.2403], ["H", 0.1667, 0.1667, 0.2403], ["H", 0.3333, 0.5, 0.2403], ["H", 0.5, 0.8333, 0.2403], ["H", 0.6667, 0.6667, 0.2403], ["H", 0.6667, 0.1667, 0.2403], ["H", 0.8333, 0.5, 0.2403], ["H", 0.0, 0.8333, 0.2403], ["H", 1.0, 0.3333, 0.2403], ["O", 0.7928, 0.9238, 0.8359], ["Ba", 0.9569, 0.8116, 0.6272], ["O", 0.4514, 0.8273, 0.6365], ["Ba", 0.0151, 0.3744, 0.9292], ["O", 0.0219, 0.2157, 0.6944], ["O", 0.1977, 0.5447, 0.7301], ["O", 0.1166, 0.4323, 0.7781], ["O", 0.6908, 0.2888, 0.7285], ["O", 0.0892, 0.7547, 0.6667], ["O", 0.3824, 0.3581, 0.9207], ["O", 0.2896, 0.7697, 0.6985], ["O", 0.1723, 0.8429, 0.9659], ["O", 0.8626, 0.2256, 0.8884], ["O", 0.0372, 0.7787, 0.8068], ["Ba", 0.819, 0.7662, 0.8691], ["O", 0.9616, 0.9444, 0.9608], ["O", 0.2776, 0.0079, 0.8112], ["Si", 0.2848, 0.2887, 0.6161], ["O", 0.784, 0.6252, 0.5982], ["Ba", 0.088, 0.1795, 0.7646], ["O", 0.3556, 0.7145, 0.9654], ["O", 0.8703, 0.5731, 0.774], ["O", 0.5236, 0.4356, 0.7912], ["O", 0.0047, 0.5605, 0.9631], ["O", 0.3962, 0.8932, 0.8375], ["Si", 0.6134, 0.5976, 0.8039], ["Ba", 0.5672, 0.8663, 0.6798], ["O", 0.4671, 0.257, 0.7021], ["O", 0.4362, 0.1451, 0.8541], ["Si", 0.6493, 0.1209, 0.7286], ["O", 0.1544, 0.8156, 0.5992], ["O", 0.5451, 0.1536, 0.6625], ["Ba", 0.2856, 0.3449, 0.6821], ["Si", 0.2516, 0.5391, 0.7606], ["O", 0.1058, 0.8942, 0.8553], ["O", 0.6223, 0.0596, 0.7575], ["Si", 0.9774, 0.1779, 0.8799], ["O", 0.3567, 0.1504, 0.9636], ["O", 0.3448, 0.2199, 0.7599], ["Ba", 0.2039, 0.6228, 0.8195], ["O", 0.3287, 0.6933, 0.7743], ["O", 0.695, 0.3246, 0.5966], ["O", 0.3642, 0.6865, 0.5934], ["O", 0.7654, 0.1115, 0.7103], ["Si", 0.4269, 0.0495, 0.8284], ["O", 0.984, 0.9979, 0.5974], ["Si", 0.1173, 0.9273, 0.8242], ["Ba", 0.8292, 0.7254, 0.739], ["Ba", 0.4115, 0.3837, 0.8625], ["O", 0.1956, 0.1758, 0.6393], ["O", 0.8406, 0.1972, 0.5952], ["Ba", 0.9138, 0.394, 0.6894], ["O", 0.3095, 0.5437, 0.9271], ["O", 0.569, 0.1311, 0.8114], ["O", 0.2887, 0.9994, 0.6837], ["O", 0.4529, 0.8152, 0.9146], ["O", 0.186, 0.6919, 0.9252], ["O", 0.8874, 0.1215, 0.7986], ["Ba", 0.9428, 0.1269, 0.6339], ["O", 0.4813, 0.5163, 0.9634], ["Si", 0.494, 0.8316, 0.6058], ["O", 0.5116, 0.0208, 0.964], ["Si", 0.8757, 0.7924, 0.9454], ["Si", 0.8961, 0.6177, 0.8047], ["O", 0.6657, 0.71, 0.7802], ["Si", 0.1787, 0.8301, 0.6929], ["Si", 0.2723, 0.6125, 0.7012], ["O", 0.5693, 0.4464, 0.7396], ["O", 0.4211, 0.6224, 0.6984], ["O", 0.4095, 0.4197, 0.6319], ["O", 0.9968, 0.1842, 0.8471], ["O", 0.3531, 0.218, 0.5961], ["Si", 0.6154, 0.3773, 0.7161], ["Ba", 0.3181, 0.9532, 0.758], ["O", 0.9296, 0.0265, 0.8931], ["Si", 0.3394, 0.7013, 0.9337], ["Ba", 0.1658, 0.1095, 0.9233], ["Ba", 0.7225, 0.3162, 0.8563], ["O", 0.7228, 0.4893, 0.6957], ["O", 0.9776, 0.4755, 0.5941], ["Ba", 0.6511, 0.4752, 0.9266], ["O", 0.83, 0.9605, 0.678], ["O", 0.1113, 0.8313, 0.7211], ["Ba", 0.8136, 0.3067, 0.7836], ["O", 0.3472, 0.4604, 0.7572], ["O", 0.5005, 0.0421, 0.7121], ["Si", 0.9252, 0.0602, 0.8245], ["O", 0.4895, 0.1432, 0.9196], ["O", 0.9142, 0.9996, 0.7303], ["O", 0.9862, 0.7521, 0.9292], ["O", 0.0512, 0.0256, 0.8146], ["Si", 0.3477, 0.4377, 0.9434], ["O", 0.8598, 0.1757, 0.9609], ["O", 0.6325, 0.2963, 0.9631], ["Si", 0.0859, 0.7103, 0.9472], ["Ba", 0.6449, 0.4428, 0.6361], ["Si", 0.4958, 0.1488, 0.9514], ["Ba", 0.6031, 0.8892, 0.8], ["Si", 0.4519, 0.114, 0.6884], ["O", 0.4939, 0.9706, 0.5938], ["Ba", 0.1726, 0.611, 0.6298], ["O", 0.1859, 0.3322, 0.5984], ["O", 0.8645, 0.3513, 0.6385], ["O", 0.2034, 0.3358, 0.9607], ["Si", 0.4428, 0.3855, 0.7627], ["Si", 0.8936, 0.0653, 0.7033], ["O", 0.7576, 0.612, 0.8186], ["Ba", 0.3338, 0.9287, 0.8865], ["O", 0.8049, 0.6655, 0.9667], ["O", 0.9289, 0.5125, 0.8222], ["O", 0.1292, 0.2871, 0.8926], ["O", 0.516, 0.6061, 0.8271], ["Ba", 0.3434, 0.0182, 0.627], ["O", 0.6568, 0.4771, 0.8775], ["O", 0.1697, 0.5126, 0.6779], ["Ba", 0.7121, 0.9934, 0.9243], ["O", 0.6412, 0.8412, 0.5976], ["O", 0.7626, 0.7775, 0.9242], ["Si", 0.8426, 0.3366, 0.6066]]}, "definitions": "The barrier for holes is the channel's valence edge less the insulator's, and that for electrons is the insulator's conduction edge less the channel's. By our own rule, the glass's valence edge passes over one filled level for every 20 anions, which in oxides usually puts it 0.2 to 0.7 eV under the highest, and with nitrogen can put it further. Its conduction edge passes over up to as many empty levels that are spread over fewer than ten atoms.", "run_times": ["r²SCAN and HSE06 on the channel's crystal (4 atoms): 11 s on 16 vCPUs (Intel Xeon).", "melt, quench and vibrations of the glass with PET-MAD, 6 runs (105 atoms): 1,019 to 1,570 s each on 4 vCPUs (AMD EPYC, Intel Xeon).", "r²SCAN relaxation of the glass in the DFT code, 6 runs (105 atoms): 133 to 418 s each on 16 vCPUs (AMD EPYC).", "levels of the glass in the DFT code, once with HSE06 and twice with dielectric-dependent PBE0, 6 runs (105 atoms): 228 to 705 s each on 16 vCPUs (AMD EPYC, Intel Xeon).", "melt and quench of the insulator on the channel with PET-MAD, 10 runs (287 atoms): 777 to 1,509 s each on 16 vCPUs (AMD EPYC, Intel Xeon).", "r²SCAN relaxation of the stack in the DFT code, 10 runs (377 atoms): 373 to 1,423 s each on 16 vCPUs (AMD EPYC, Intel Xeon)."]}